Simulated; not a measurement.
{"formula": "Na2HgTe2", "space_group": "Ibam", "property": "Bader charges", "method": {"name": "r²SCAN+rVV10, with Bader's analysis of the density", "program": "our DFT code", "known_error": "In our tests on over 100 crystals, our DFT code's and VASP's mean charges of an element differed by 0.01 e in the median, and by about 0.3 e at most, in perchlorates, where our DFT code's match a calculation with all the electrons."}, "notes": ["A Bader charge is not an oxidation state: in a salt it's usually smaller, and in an alloy it also counts how the atoms share the space.", "Our own script averages the atoms' charges, and gives any maximum of the density on a bond between two like atoms of a non-metal or metalloid to those atoms.", "The values leave out spin–orbit coupling.", "The remaining notes are on the crystal's structure and ground state.", "Without spin–orbit coupling, a narrow gap in r²SCAN+rVV10 of a compound of Sb, Te, Hg or Tl can be too wide as well as too narrow.", "With spin–orbit coupling a gap in r²SCAN+rVV10 is usually too narrow, so it needn't be nearer the real one than the gap without."], "values": {"mean_charges_e": {"Na": 0.85, "Hg": 0.04, "Te": -0.87}, "mean_basin_volumes_Å3": {"Na": 10.7, "Hg": 26.8, "Te": 52.1}}, "structure": {"cell": {"a": 7.252, "b": 12.489, "c": 6.73}, "sites": [["Na", "8j", 0.1668, 0.3748, 0], ["Hg", "4a", 0, 0, 0.25], ["Te", "8j", 0.2339, 0.1293, 0]], "relaxed_in": "r²SCAN+rVV10", "starting_structure": "a calculated one from the Alexandria database"}, "ground_state": {"method": "r²SCAN+rVV10", "program": "our DFT code", "energy_above_hull_meV_per_atom": 16, "magnetic_order": "none"}, "run_times": {"this_property": ["Our DFT code, r²SCAN+rVV10 single point with Bader charges (10 atoms, 135 k-points): 55 s on 4 vCPUs (Intel Xeon)."]}}